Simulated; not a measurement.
{"formula": "Li3BS3", "space_group": "Pnma", "property": "point defect", "of": {"defect": "B vacancy"}, "method": {"name": "r²SCAN supercell at one k-point, searched from several starting structures in PBEsol, corrected for its size, and set against HSE06's band edges", "program": "VASP 6.6.1, with our DFT code for the band edges and the permittivity, and pydefect 0.10.1 for the correction"}, "notes": ["Charges from +3 to −3 were calculated, in a supercell of 56 atoms whose images lie 10.2 Å apart. There, at one mean-value k-point, away from Γ, VASP relaxed 36 defect structures with PBEsol, and then, with r²SCAN, the best at each charge that the defect held. A relaxation stops, often at its first step in the second functional, once it is predicted to gain under 4 meV more in the first or 8 meV in the second, and that gain is counted. One that runs out of steps may have up to 50 meV left. The size correction (after Kumagai and Oba) uses a static permittivity of 5.4 to 7.3 by axis.", "Only the nearest neighbours are listed, so longer bonds may be left out.", "The remaining notes are on the crystal's structure and ground state.", "The gap in r²SCAN is typically 20 to 30% too narrow, by our tests."], "caution": "Some of these results are doubtful; see the notes after them.", "structure": {"cell": {"a": 8.117, "b": 10.099, "c": 6.164}, "sites": [["Li", "4c", 0.0045, 0.25, 0.0479], ["Li", "8d", 0.17, 0.5095, 0.6039], ["B", "4c", 0.3809, 0.25, 0.8824], ["S", "4c", 0.2976, 0.25, 0.1584], ["S", "8d", 0.078, 0.5939, 0.2417]], "relaxed_in": "r²SCAN", "starting_structure": "a measured one from the Crystallography Open Database"}, "values": {"stable_charges": null, "transition_levels": null, "formation_energy_with_fermi_level_at_valence_band_top_eV": null, "formation_energy_with_fermi_level_in_mid_gap_eV": null}, "ground_state": {"method": "r²SCAN", "program": "our DFT code", "energy_above_hull_meV_per_atom": 0, "magnetic_order": "none"}, "notes_on_the_results": {"notes": ["The band edges are HSE06's, by our DFT code, 4.1 eV apart. Aligned by the mean electrostatic potential, HSE06's valence-band top lies 0.46 eV below r²SCAN's, and its conduction-band bottom 0.18 eV above r²SCAN's, whose gap is 3.49 eV with the supercell's settings. Unless it is said below, a deep level stays put while those edges move, so its depth changes by that edge's shift.", "The defect's levels aren't settled, since at a charge of −3 the whole cell rearranged. Started from the same rearrangement, the perfect supercell gains nothing that matters in PBEsol, so the rearrangement is the defect's own, and reaches too far for this cell.", "The study goes on without counting those runs of the defect, so none of the numbers below is settled. That leaves no calculated state at a charge of −3, though one there may be stable. It may lie far lower, so any formation energy below may be far too high, and any charge beyond those that were calculated is a guess. As the Fermi level rises through the gap, the defect's charge goes from +1 to −1, then −2. (+1/−1) lies 1.74 eV above the valence-band top and 2.39 eV below the conduction-band bottom. It takes more than one electron at once (negative U), and there the charge 0 lies 0.41 eV higher. (−1/−2) lies 3.26 eV above the valence-band top and 0.88 eV below the conduction-band bottom.", "At a charge of −2, with one unpaired electron and 91% of the atoms' spin on two S, its 3 nearest S (at first 1.83 Å away) move by up to 0.9 Å outwards. At a charge of −1, its 3 nearest S (at first 1.83 Å away) move by up to 0.9 Å outwards and 0.5 Å inwards, and two S have formed a bond of 2.13 Å. At a charge of +1, one S atom nearby moves 1.3 Å towards the site, and then has 2 S at 2.08 Å.", "Formation energy, not settled: 1.13 eV with the Fermi level in mid-gap (−0.28 eV at the valence-band top and −1.81 eV at the conduction-band bottom), under the conditions of growth that favour the defect most, with a chemical potential, counted from the element at 0 K, of −1.46 eV for B, in equilibrium with elemental S and solid Li₂S from the Materials Project. Under the conditions that favour it least, it costs 1.18 eV more. Where the energy is below zero, the defect would form until it had moved the Fermi level.", "At a charge of 0 the defect can capture a hole from the valence-band top, which frees 2.15 eV. Its luminescence isn't settled, since its levels aren't, so these numbers are only for information. The atoms then move, by 5.1 amu^½ Å in mass-weighted distance, and give 1.80 eV to phonons, so the emission peaks at 0.36 eV. Of that relaxation, 0.19 eV is the correction for the cell's size, mostly for the ions' polarisation beyond it. The motion and its forces are only those within the cell. By the forces that set off that motion, the phonons' mean energy is 19 meV, and so the Huang–Rhys factor is 97. That makes the band 0.43 eV wide at half its height in the cold, and 0.73 eV at 300 K. The two states' parabolas cross 0.02 eV up, which is the classical barrier to capture without light. Any error in HSE06's gap passes into these energies. This capture is at the level (+1/0), 2.15 eV above the valence-band top and 1.98 eV below the conduction-band bottom. That isn't among the levels above, since the state at a charge of 0 misses being stable by 0.41 eV where it comes nearest. In that state, with one unpaired electron and 88% of the atoms' spin on two S, its 3 nearest S (at first 1.83 Å away) move by up to 0.3 Å outwards and 0.9 Å inwards, and two S have formed a bond of 2.08 Å.", "At a charge of −3 at least one starting structure didn't settle, or rearranged the whole cell, and is left out. At a charge of −1 or above, the vacancy's holes can bond the anions around it in many ways. So further starting structures brought those anions together, or moved one towards the empty site. The most promising new structures, if any, were also relaxed in r²SCAN, and count where it finds them clearly lower. A still lower one isn't ruled out.", "These further numbers aren't settled. A state at a charge of −3 isn't counted, since the whole cell rearranged. If it is counted, then by r²SCAN's own states, at +3, +2, +1, 0, −1, −2 and −3, (−1/−3) lies 1.43 eV below the conduction-band bottom.", "The remaining notes are on the crystal's structure and ground state.", "Only estimates put some other structures of this formula higher, so one may still be lower. They rest partly on a stored DFT result in ABINIT's r²SCAN, shifted by a fit to the scale of our DFT code's r²SCAN, and partly on a structure that a learned potential relaxed, and DFT didn't."], "on_the_method": {"known_error": "This sort of defect wasn't checked systematically, but donors' levels deeper than 0.1 eV were 0.4 eV from measured ones on average, and anion vacancies' 0.6 eV; formation energies were 0.5 eV off for Schottky and Frenkel pairs, nearly all in halides, and a like calculation of neutral oxygen vacancies was 0.8 eV off."}}, "run_times": {"this_property": ["Our DFT code, r²SCAN single point (28 atoms, 24 k-points): 9 s on 4 vCPUs (AMD EPYC).", "Our DFT code, HSE06 single point with band energies (28 atoms, 12 k-points, bands at 4 k-points): 93 s on 16 vCPUs (AMD EPYC).", "Our DFT code, r²SCAN single point with band energies (28 atoms, 54 k-points, bands at 4 k-points): 5 s on 16 vCPUs (AMD EPYC).", "Our DFT code, r²SCAN DFPT Γ-point phonons, permittivity and Born charges with their ground state (28 atoms, 24 k-points, further k-points of its own for the field's response): 48 s on 16 vCPUs (AMD EPYC).", "pydefect, finite-size charge corrections, 39 runs: 2 to 8 s each on 4 vCPUs, summing to 3.0 min.", "Its runs, timed or not, include those on the perfect crystal, and any on an element, but not those behind its hull of competing phases."]}}